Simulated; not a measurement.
{"formula": "HfRuGe", "space_group": "P-62m", "property": "plasma frequency and Fermi velocity", "method": {"name": "r²SCAN", "program": "The DFT code and BoltzTraP2 26.3.1", "known_error": "In our tests on 28 metals, its plasma frequencies missed the measured ones by 13% in the median and were mostly too high, most of all in the magnets Fe and FeSn, at 1.7 and 2.6 times the measured."}, "notes": ["BoltzTraP2 interpolated the bands from 140 irreducible k-points. The sums over the Fermi surface are at 300 K, without spin–orbit coupling. The plasma frequency is Drude's, unscreened. All electrons are taken to have one mean free path λ, which isn't calculated. Correlations that make electrons heavier are left out.", "The remaining notes are on the crystal's structure and ground state.", "A real form can lie above another if it is made at high pressure or temperature. DFT can also misrank two forms, as r²SCAN puts rutile above anatase, and hcp Co above bcc."], "caution": "Some of these results are doubtful; see the notes after them.", "values": {"plasma_frequency_eV": 4.0, "rms_fermi_velocity_1e5_m_per_s": 5.38, "resistivity_times_mean_free_path_1e-16_ohm_m2": 17.3, "lowest_plasma_frequency_eV": 1.89, "highest_plasma_frequency_eV": 6.39, "resistivity_times_mean_free_path_along_best_axis_1e-16_ohm_m2": 7.18, "resistivity_times_mean_free_path_along_worst_axis_1e-16_ohm_m2": 58.0}, "structure": {"cell": {"a": 6.712, "c": 3.735}, "sites": [["Hf", "3f", 0.4143, 0, 0], ["Ru", "3g", 0.7539, 0, 0.5], ["Ge", "1a", 0, 0, 0], ["Ge", "2d", "1/3", "2/3", 0.5]], "relaxed_in": "r²SCAN", "starting_structure": "a calculated one from the Materials Project"}, "ground_state": {"method": "r²SCAN", "program": "dft", "energy_above_hull_meV_per_atom": 20, "magnetic_order": "none"}, "notes_on_the_results": {"notes": ["The plasma frequency is 1.89 eV in the ab plane and 6.39 along c, with a root mean square of 4.00.", "The resistivity times λ is 58.0 × 10⁻¹⁶ Ω m² in the ab plane and 7.18 along c, with a harmonic mean of 17.3.", "Its free electrons move almost only along one direction. Such a metal often opens a gap by a Peierls distortion, which needs a larger cell or less symmetry than the relaxation allows.", "The remaining notes are on the crystal's structure and ground state.", "The crystal lies 20 meV per atom above another structure of this formula, one built by analogy with a form of ZrRuGe, in space group Ima2."]}, "run_times": {"this_property": ["r²SCAN single point with band energies, 2 runs (9 atoms, 396 k-points): 17 s (bands at 56 k-points) and 25 s (bands at 140 k-points) on 4 vCPUs (AMD EPYC).", "r²SCAN single point with band energies (9 atoms, 396 k-points, bands at 320 k-points): 23 s on 16 vCPUs (AMD EPYC).", "BoltzTraP2, band interpolation and Boltzmann transport, 2 runs (9 atoms, 5 bands): 3 s (56 irreducible k-points) and 3 s (140 irreducible k-points) on 4 vCPUs (AMD EPYC).", "Together these used 9.3 vCPU-minutes."]}}